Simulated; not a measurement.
{"formula": "AsO2", "space_group": "C2/c", "property": "spin–orbit splittings at the band edges", "method": {"name": "r²SCAN with spin–orbit coupling", "program": "dft", "known_error": "In our tests on 11 semiconductors with no atom heavier than tellurium, r²SCAN's split-off energies were typically 5% under the measured ones (in Carrier and Wei, arXiv:cond-mat/0403409), while its gaps are usually too narrow, and its spin splittings have had only one test against measurement (Sakano et al., arXiv:1205.3005)."}, "notes": ["The bands, and so the gap, were made self-consistent with spin–orbit coupling, with no atom moved.", "The crystal has an inversion, which with time reversal keeps every level twofold, so no band's spins are split.", "Coordinates of k are in the reciprocal axes of the conventional cell.", "The remaining notes are on the crystal's structure and ground state.", "The gap in r²SCAN is typically 20 to 30% too narrow, by our tests."], "structure": {"cell": {"a": 11.399, "b": 4.487, "c": 5.03, "beta": 103.14}, "sites": [["As", "4c", 0.25, 0.25, 0], ["As", "4e", 0, 0.1949, 0.25], ["O", "8f", 0.0933, 0.0933, 0.9597], ["O", "8f", 0.1955, 0.4477, 0.6786]], "relaxed_in": "r²SCAN", "starting_structure": "a calculated one from the Open Quantum Materials Database"}, "values": {"r²SCAN_gap_without_the_coupling_eV": 2.61, "r²SCAN_gap_with_the_coupling_eV": 2.61, "valence_top_at": "near k = (0, 0.17, 0)", "conduction_bottom_at": "near k = (0.25, 0, 0.08)", "valence_spin_splitting_meV": 0, "valence_spin_splitting_coefficient_α_eV_Å": 0, "conduction_spin_splitting_meV": 0, "conduction_spin_splitting_coefficient_α_eV_Å": 0}, "ground_state": {"method": "r²SCAN", "program": "dft", "energy_above_hull_meV_per_atom": 96, "magnetic_order": "none"}, "notes_on_the_results": {"notes": ["Without the coupling, neither edge is a threefold level that lies clear of the other bands, so no split-off energy is given.", "The remaining notes are on the crystal's structure and ground state.", "The crystal lies 96 meV per atom above another structure of this formula, a measured one (COD 9007637) in space group Pnma, whose strongest bonds, judged by their lengths, form layers."]}, "run_times": {"this_property": ["r²SCAN+SOC single point with band energies (12 atoms, 75 k-points, with a search for the band edges over many further k-points): 18 s on 16 vCPUs (AMD EPYC)."]}}